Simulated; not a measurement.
{"formula": "YTiO3", "space_group": "Cc", "property": "band gap and magnetic moments under pressure", "method": {"name": "r²SCAN+U (U = 1.4 eV on Ti), from cells of slightly less and more volume with the shape and atoms relaxed, at 0 K", "program": "dft", "known_error": "In our tests of r²SCAN on nine mostly stiff crystals without moments, the gap's dE/d ln V was on average 1.0 eV from the measured one and its dE/dP 7 meV per GPa, though a soft crystal's error per GPa can be many times that, and those tests say nothing of a magnet's slopes."}, "notes": ["The remaining notes are on the crystal's structure and ground state.", "r²SCAN+U can choose the wrong magnetic order, or give one to a crystal that really has none.", "A U can give moments to a compound with one d electron that really has none, as it does the metal SrVO₃, and VO₂, whose ions really pair.", "With a U, an order of the d orbitals can distort a crystal far more than it really does."], "caution": "Some of these results are doubtful; see the notes after them.", "values": {"gap_slope_with_pressure_meV_per_GPa": null, "gap_slope_with_log_volume_eV": null, "least_direct_gap_slope_with_log_volume_eV": null, "log_moment_slope_with_log_volume": null, "hydrostatic_bulk_modulus_GPa": 140}, "measured": ["Measured on YTiO3 (orthorhombic perovskite (GdFeO3 type), Pnma): bulk modulus 163 GPa (295 K, synchrotron powder XRD in diamond-anvil cell).", "Measured on YTiO3 (GdFeO3-type perovskite, Pnma): bulk modulus 163 GPa (isothermal, from high-pressure compression)."], "structure": {"cell": {"a": 10.591, "b": 6.117, "c": 11.811, "beta": 90.35}, "sites": [["Y", "4a", 0, 0.0021, 0], ["Y", "4a", 0.1618, 0.4982, 0.4586], ["Y", "4a", 0.3275, 0.0033, 0.0019], ["Ti", "4a", 0.1846, 0.1871, 0.7336], ["Ti", "4a", 0.3304, 0.3902, 0.2338], ["Ti", "4a", 0.4692, 0.1922, 0.734], ["O", "4a", 0.0047, 0.0045, 0.7166], ["O", "4a", 0.0064, 0.345, 0.0734], ["O", "4a", 0.158, 0.492, 0.2585], ["O", "4a", 0.1631, 0.1481, 0.9036], ["O", "4a", 0.1641, 0.193, 0.5625], ["O", "4a", 0.3184, 0.3535, 0.0717], ["O", "4a", 0.3299, 0.0105, 0.2122], ["O", "4a", 0.3444, 0.3228, 0.3923], ["O", "4a", 0.4808, 0.1782, 0.8961]], "relaxed_in": "r²SCAN+U (U = 1.4 eV on Ti)", "starting_structure": "a calculated one from the Alexandria database"}, "ground_state": {"method": "r²SCAN+U", "program": "dft", "energy_above_hull_meV_per_atom": 43, "band_gap_eV": 0.95, "magnetic_order": "antiferromagnetic", "kind_of_order_is_decided_in_this_method": false}, "notes_on_the_results": {"notes": ["With 2% less and more volume (steps of 0.02 in ln V), and the shape and atoms relaxed, in the same magnetic order, the pressure changes by +3.06 and −2.53 GPa, which is a bulk modulus of 140 GPa. Each 1% of volume changes a by 0.39%, b by 0.49% and c by 0.12%, and the angles too.", "The r²SCAN+U gap changes by −43 meV when squeezed and by +12 meV when stretched. Those make no single slope. The squeezed side alone gives a dE/d ln V of 2.17 eV and the stretched side 0.62, and neither counts as a result.", "The least direct gap changes by −30 meV when squeezed and by +7 meV when stretched. Those make no single slope. The squeezed side alone gives a dE/d ln V of 1.52 eV and the stretched side 0.33, and neither counts as a result.", "The integral of the spin density's size, which is 0.08 μB per atom, changes by −3.38% when squeezed and by +28.52% when stretched. Those make no single slope, as where the spin state changes. The squeezed side alone gives a d ln m/d ln V of 1.69 and the stretched side 14.26, and neither counts as a result.", "The remaining notes are on the crystal's structure and ground state.", "The crystal's relaxation began in space group P6_3cm with 30 atoms in the primitive cell, and didn't keep that symmetry.", "The crystal lies 43 meV per atom above another structure of this formula, a measured one (COD 2101923) in space group Pnma.", "The magnetic order is undecided, since the lowest states are too close to rank with confidence."]}, "run_times": {"this_property": ["r²SCAN+U relaxation in a fixed cell, 9 runs (30 atoms, 96 k-points, spin-polarised): from 9.0 min (6 steps) to 32 min (9 steps) on 16 vCPUs (Intel Xeon), summing to 2.3 h.", "r²SCAN+U single point with band energies, 3 runs (30 atoms, 96 k-points, spin-polarised): from 81 s (bands at 51 k-points) to 4.5 min (bands at 52 k-points) on 16 vCPUs, summing to 8.6 min.", "Together these used 39 vCPU-hours."]}}